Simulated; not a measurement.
{"formula": "RaFeRuO6", "space_group": "P312", "property": "electric field gradients and quadrupole couplings", "method": {"name": "r²SCAN+U (U = 2.5 eV on Fe)", "program": "dft", "known_error": "In our tests on 74 crystals, none a known magnet or with a U, 83 quadrupole couplings lay typically 10% from the measured ones, but small ones can be far off, and in four salts with nearly degenerate d orbitals Fe's Mössbauer splittings were mostly 1.6 to 3 times too large."}, "notes": ["The gradients are for atoms at rest. Vzz is the tensor's principal value of largest size. A coupling is the size of eQVzz/h, for the isotope's tabulated quadrupole moment Q (Stone, IAEA, INDC(NDS)-0833, 2021).", "We haven't compared a gradient at Ra with measurement, so the known error doesn't cover it.", "The gradients are those of the magnetic state, whose order, uneven filling of the orbitals or slight distortion can give a site a gradient or an asymmetry that the structure's symmetry forbids. Where it makes a site's atoms differ, the largest is given. An NQR line leaves out the hyperfine field of that order, which would split it.", "The values leave out spin–orbit coupling.", "The remaining notes are on the crystal's structure and ground state.", "Nearly all the compounds of Ra from which the hull is built are copies of like elements' compounds, so a missing competing phase is likelier than usual.", "The magnetic orders were compared without spin–orbit coupling, which is strong on Ru, and can change which is lowest.", "r²SCAN+U can choose the wrong magnetic order, or give one to a crystal that really has none."], "caution": "Some of these results are doubtful; see the notes after them.", "values": {"sites": {"Ra": {"Vzz_1e21_V_per_m2": -30.9, "asymmetry": 0.0}, "Fe": {"Vzz_1e21_V_per_m2": 3.63, "asymmetry": 0.0}, "Ru": {"Vzz_1e21_V_per_m2": 3.99, "asymmetry": 0.0, "isotope": "101Ru", "quadrupole_coupling_size_MHz": 44.4, "highest_NQR_line_MHz": 13.3}, "O": {"Vzz_1e21_V_per_m2": -6.46, "asymmetry": 0.88, "Vzz_axis": "at 88° to its shortest bond (to Fe)", "isotope": "17O", "quadrupole_coupling_size_MHz": 4.0, "highest_NQR_line_MHz": 1.08}}}, "structure": {"cell": {"a": 5.105, "c": 5.864}, "sites": [["Ra", "1a", 0, 0, 0], ["Fe", "1d", "1/3", "2/3", 0.5], ["Ru", "1f", "2/3", "1/3", 0.5], ["O", "6l", 0.0114, 0.3945, 0.6796]], "relaxed_in": "r²SCAN+U (U = 2.5 eV on Fe)", "starting_structure": "a guess, made by putting other elements into another crystal's structure, with its cell estimated from like compounds, by learned potentials and a fit to DFT's volumes"}, "ground_state": {"method": "r²SCAN+U", "program": "dft", "energy_above_hull_meV_per_atom": 78, "magnetic_order": "antiferromagnetic"}, "notes_on_the_results": {"notes": ["By Löwdin's projections, O's p orbital along the axis of Vzz holds 1.73 electrons, and the two across it 1.56 each on average. These counts move charge from anions to cations, so they compare only between sites with like neighbours, and to about 0.03 electron. In our tests an imbalance of under 0.2 electron followed the gradient poorly.", "Where the asymmetry is near 1, Vzz's sign and axis say little.", "The remaining notes are on the crystal's structure and ground state.", "The electrons with a U may settle in several states, and this is the lowest that a search found in this cell.", "The crystal has moments on Ru, which has no U, and in our tests on such compounds the gap in r²SCAN+U was typically a third of HSE06's."]}, "run_times": {"this_property": ["r²SCAN+U single point with electric field gradients (18 atoms, 256 k-points, spin-polarised): 31 s on 16 vCPUs (Intel Xeon).", "r²SCAN+U single point (18 atoms, 256 k-points, spin-polarised): 45 s on 16 vCPUs (Intel Xeon).", "Together these used 20 vCPU-minutes."]}}